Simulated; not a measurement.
{"formula": "CaLa2N", "space_group": "P-3m1", "property": "a calculation that gave no result", "of": {"calculation": "magnetocrystalline anisotropy", "settings": {"functional": "r2SCAN", "self-consistent": false}}, "method": {"name": "magnetocrystalline anisotropy, for the crystal as relaxed in r²SCAN+rVV10", "program": "dft"}, "notes": ["The remaining notes are on the crystal's structure and ground state.", "r²SCAN+rVV10 can give a metal moments that are too large, or that the real one lacks, and can choose the wrong order."], "structure": {"cell": {"a": 3.752, "c": 9.796}, "sites": [["Ca", "1a", 0, 0, 0], ["La", "2d", "1/3", "2/3", 0.3578], ["N", "1b", 0, 0, 0.5]], "relaxed_in": "r²SCAN+rVV10", "starting_structure": "a calculated one from the Alexandria database"}, "ground_state": {"method": "r²SCAN+rVV10", "program": "dft", "energy_above_hull_meV_per_atom": 39, "magnetic_order": "ferromagnetic", "kind_of_order_is_decided_in_this_method": false}, "notes_on_the_results": {"notes": ["The anisotropy is not settled, since the spins' response to spin–orbit coupling could not be solved."]}, "run_times": {"this_calculation": ["r²SCAN single point with force-theorem magnetic anisotropy, stopped by an error (4 atoms, 400 k-points, spin-polarised): 16 s on 16 vCPUs (AMD EPYC)."]}}